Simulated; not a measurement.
{"property": "core-level binding energies and their shifts (XPS)", "surface": "bare Ta(110)", "species": "What this step leaves on the surface.", "step": "Dissociative adsorption, on bare Ta(110): Ru(dmbd)(CO)₃ dissociates at its bond to CO", "equation": "Ru(dmbd)(CO)₃ → Ru(dmbd)(CO)₂* + CO*", "notation": "A star marks what is bound to the surface. dmbd is 2,3-dimethylbutadiene and CO is carbonyl.", "molecules": ["Ru(dmbd)(CO)₃, tricarbonyl(2,3-dimethylbutadiene)ruthenium"], "structure_from": "r²SCAN+rVV10 in our DFT code relaxed it, after a search with a learned potential. In that functional the step's energy is -8.90 eV, where a negative one is downhill. That doesn't show that the step occurs, and the product may have lower forms.", "series": ["Core levels after a step on several surfaces: Ru(dmbd)(CO)₃ dissociates at its bond to CO, changing the surface"], "slab": "The slab was cut from the bulk crystal, with 4 atomic layers. The lowest 2 are held at the bulk's places. Here its cell has 64 Ta, Ru, 9 C, 10 H and 3 O in all, on 1.23 nm², which makes 0.81 of the added species per nm².", "definition": "A binding energy is the energy that takes one electron out of that atom's core shell, with the other electrons relaxed and the nuclei held, as in the main line of an X-ray photoelectron spectrum (XPS). It counts from the Fermi level. For a shift from a gas, the clean face's work function is added. A shift is this line less the other, so that a positive one is a higher binding energy. Its initial-state part is the change in the depth of the shell's Kohn–Sham level without a hole, and its final-state part is the rest, which is negative where the hole is better screened. Satellites, multiplets and vibrations are left out.", "method": "Plane-wave PAW DFT in VASP 6.6.1, in r²SCAN, RPBE and PBEsol, all on that one structure, with a cutoff of 450 eV, real-space projectors, Gaussian smearing of 0.15 eV, a shifted 3×3 mesh, and the Coulomb kernel cut off across the vacuum. The PAW files are Ta_pv, Ru, C, H and O. Each energy is the difference of two self-consistent total energies, with and without the hole (ΔSCF). The hole is spherical and has no spin, and the rest of the core is frozen. The runs have no spin. The electron goes to the Fermi level. Our own classical correction, for a charge and its mirror image with the calculated dipole, takes out the repulsion of the hole's periodic images. Charges are Bader's, from critic2, and count the hole's own. They're only a rough guide to a shift, since a hole makes its atom's basin swell, and the border between two atoms of one element moves easily. So a species' gain of Bader electrons overstates what the hole draws from the slab, most of all where its atom is bonded to the surface. A bond here is a distance within about 0.4 Å of the sum of two covalent radii.", "scale": "The calculation gives only differences, so each functional is made to match one measured line of each element, which no shift depends on: Ru 3d5/2 at 280 eV from the Fermi level in ruthenium (as given by the X-Ray Data Booklet); O 1s at 539.9 eV in H2O gas (as given by Ozaki et al., 2016); C 1s at 290.84 eV in CH4 gas (as given by Wang and Chong, 2025); Ta 4f7/2 at 21.6 eV from the Fermi level in tantalum (as given by the X-Ray Data Booklet).", "known_errors": "Our lab check was on faces of metals, clean and with atoms or small molecules. r²SCAN missed 19 measured shifts of the substrate's own top atoms by 0.07 eV on average, or 20% of their mean size (RPBE by 0.06 eV and PBEsol by 0.06 eV), and by 0.1 at most, and had the right sign in 15 of the 15 of 0.2 eV or more. It missed 34 binding energies by 0.20 eV on average, or 0.05% (RPBE by 0.26 eV and PBEsol by 0.27 eV), and by 0.7 at most. In a change of those from one species or surface to another it missed by 0.29 eV, or 23% of the changes' mean size. That met our own marks. It had no case like this one, with such a species on this sort of substrate, so these values' errors may be larger. A transition metal's own line in a compound is less sure: r²SCAN missed 6 measured shifts of Ti, Cr, Fe and Co between gases by 0.45 eV on average, or 18% (HSE06 by 0.30 eV). The scale of Ru is set in a metallic crystal, and carries over to other materials less well. On such scales r²SCAN's binding energies of gases were off from measurements by -0.1 to +0.1 eV for Sn, -1.2 to -0.3 eV for Ti, -1.1 to -0.3 eV for Cr, +0.3 to +0.4 eV for Fe and +0.2 to +0.9 eV for Co (at most 0.3%), and no other element was tested. A distance between such a line and another element's has that error too, and shifts between like compounds should be surer. On the molecules by which we chose the PAW files, r²SCAN's shifts differed on average from those of all-electron PySCF, whose whole core relaxes, by 0.34 eV for Ru (5%; 3 molecules; 0.07 eV in the final-state part alone), 0.03 eV for O (2%; 8 molecules; 0.05 eV in the final-state part alone), 0.05 eV for C (1%; 10 molecules; 0.03 eV in the final-state part alone) and 0.19 eV for Ta (6%; 3 molecules; 0.07 eV in the final-state part alone). In tests on Al, Cu or Ru, a line moved by 0.02 eV on average and 0.07 at most with the holes twice as far apart, at the same coverage (6 holes, in PBEsol); by 0.01 eV on average and 0.02 at most with a finer k-mesh (6 holes, in PBEsol); by 0.04 eV on average and 0.14 at most with a cutoff of 600 eV and exact projectors (6 holes, in r²SCAN). At the top of a tall species the holes' distance moved one by 0.11 eV. No thicker slab of a metal was tested. No shift of a surface species from a free molecule was checked against measurements, and such a one also has the error of the face's vacuum level. The lines are for this coverage, and include the field of the species in the other cells. In three PBEsol tests outside metals, a quarter of the coverage moved a line by 0.14 to 0.37 eV, or 14 to 27% of the species' change to the vacuum level. A line also depends on its structure: bonds 0.02 Å shorter moved one molecule's Hf 4f by 0.22 eV.", "substrate": {"about": "Its own lines are of a hole in a supercell of 64 atoms of the bulk crystal, at the slab's calculated lattice. The scales' crystals have lattices of their own, so even a pure metal's line can differ a little from the one that sets its scale.", "binding_energy_eV": {"Ta 4f7/2": {"r²SCAN": 21.57, "RPBE": 21.57, "PBEsol": 21.57}}, "clean_face's_work_function_eV": {"r²SCAN": 4.89, "RPBE": 4.66, "PBEsol": 4.88}, "work_function_with_the_species_in_r²SCAN_eV": 4.11}, "lines": [{"line": "Ru 3d5/2", "atom": "Ru1", "which_is": "Ru in C8H10O2Ru, bonded to 6 C, and to 3 Ta of the surface", "atoms_like_it_with_itself": 1, "bond_lengths_ang": {"C": [2.06, 2.07, 2.2, 2.22, 2.22, 2.23], "surface Ta": [2.74, 2.75, 3.34]}, "height_over_the_clean_face's_outermost_heavy_atom_ang": 2.1, "binding_energy_eV": {"r²SCAN": 280.06, "RPBE": 280.04, "PBEsol": 279.98}, "shifts": [{"from": "free Ru(dmbd)(CO)3's Ru bonded to 7 C", "eV": {"r²SCAN": -2.45, "RPBE": -2.51, "PBEsol": -2.35}, "initial-state_part_in_r²SCAN_eV": 0.18, "final-state_part_in_r²SCAN_eV": -2.63}], "in_r²SCAN": {"bader_charge_without_and_with_the_hole_e": [0.2, -0.13], "species'_gain_of_bader_electrons_with_the_hole": 1.02, "correction_for_the_hole's_images_already_included_eV": 0.0}}, {"line": "O 1s", "atom": "O2", "which_is": "O in C8H10O2Ru, bonded to C, and to 3 Ta of the surface", "atoms_like_it_with_itself": 2, "bond_lengths_ang": {"C": [1.39], "surface Ta": [2.21, 2.26, 2.3]}, "height_over_the_clean_face's_outermost_heavy_atom_ang": 1.4, "binding_energy_eV": {"r²SCAN": 532.15, "RPBE": 532.16, "PBEsol": 532.35}, "shifts": [{"from": "free Ru(dmbd)(CO)3's O bonded to C", "eV": {"r²SCAN": -2.13, "RPBE": -2.16, "PBEsol": -1.95}, "initial-state_part_in_r²SCAN_eV": 0.95, "final-state_part_in_r²SCAN_eV": -3.08}], "in_r²SCAN": {"bader_charge_without_and_with_the_hole_e": [-1.22, -0.79], "species'_gain_of_bader_electrons_with_the_hole": 0.75, "correction_for_the_hole's_images_already_included_eV": 0.0}}, {"line": "C 1s", "atom": "C3", "which_is": "C in CO, bonded to O, and to 3 Ta of the surface", "atoms_like_it_with_itself": 1, "bond_lengths_ang": {"O": [1.36], "surface Ta": [2.01, 2.2, 2.2]}, "height_over_the_clean_face's_outermost_heavy_atom_ang": 1.3, "binding_energy_eV": {"r²SCAN": 283.86, "RPBE": 283.93, "PBEsol": 284.18}, "shifts": [{"from": "free Ru(dmbd)(CO)3's C bonded to O and Ru", "eV": {"r²SCAN": -4.26, "RPBE": -4.11, "PBEsol": -3.94}, "initial-state_part_in_r²SCAN_eV": -0.77, "final-state_part_in_r²SCAN_eV": -3.49}], "in_r²SCAN": {"bader_charge_without_and_with_the_hole_e": [-0.42, -0.79], "species'_gain_of_bader_electrons_with_the_hole": 0.99, "correction_for_the_hole's_images_already_included_eV": 0.0}}, {"line": "C 1s", "atom": "C4", "which_is": "C in C8H10O2Ru, bonded to O and Ru, and to 3 Ta of the surface", "atoms_like_it_with_itself": 2, "bond_lengths_ang": {"O": [1.39], "Ru": [2.07], "surface Ta": [2.13, 2.2, 2.26]}, "height_over_the_clean_face's_outermost_heavy_atom_ang": 1.3, "binding_energy_eV": {"r²SCAN": 284.36, "RPBE": 284.44, "PBEsol": 284.67}, "shifts": [{"from": "free Ru(dmbd)(CO)3's C bonded to O and Ru", "eV": {"r²SCAN": -3.76, "RPBE": -3.6, "PBEsol": -3.45}, "initial-state_part_in_r²SCAN_eV": -0.27, "final-state_part_in_r²SCAN_eV": -3.49}], "in_r²SCAN": {"bader_charge_without_and_with_the_hole_e": [-0.38, -0.78], "species'_gain_of_bader_electrons_with_the_hole": 1.01, "range_of_the_like_atoms'_initial-state_shifts_from_this_one_eV": [0.0, 0.09], "correction_for_the_hole's_images_already_included_eV": 0.0}}, {"line": "C 1s", "atom": "C5", "which_is": "C in C8H10O2Ru, bonded to 2 H, C and Ru", "atoms_like_it_with_itself": 2, "bond_lengths_ang": {"H": [1.08, 1.08], "C": [1.43], "Ru": [2.22]}, "height_over_the_clean_face's_outermost_heavy_atom_ang": 3.6, "binding_energy_eV": {"r²SCAN": 283.35, "RPBE": 283.43, "PBEsol": 283.5}, "shifts": [{"from": "free Ru(dmbd)(CO)3's C bonded to 2 H, C and Ru", "eV": {"r²SCAN": -1.59, "RPBE": -1.67, "PBEsol": -1.58}, "initial-state_part_in_r²SCAN_eV": 0.57, "final-state_part_in_r²SCAN_eV": -2.16}], "in_r²SCAN": {"bader_charge_without_and_with_the_hole_e": [-0.17, -1.2], "species'_gain_of_bader_electrons_with_the_hole": 0.82, "range_of_the_like_atoms'_initial-state_shifts_from_this_one_eV": [0.0, 0.14], "correction_for_the_hole's_images_already_included_eV": -0.02}}, {"line": "C 1s", "atom": "C6", "which_is": "C in C8H10O2Ru, bonded to 3 C and Ru", "atoms_like_it_with_itself": 2, "bond_lengths_ang": {"C": [1.43, 1.43, 1.5], "Ru": [2.23]}, "height_over_the_clean_face's_outermost_heavy_atom_ang": 4.0, "binding_energy_eV": {"r²SCAN": 284.48, "RPBE": 284.49, "PBEsol": 284.62}, "shifts": [{"from": "free Ru(dmbd)(CO)3's C bonded to 3 C and Ru", "eV": {"r²SCAN": -1.65, "RPBE": -1.75, "PBEsol": -1.65}, "initial-state_part_in_r²SCAN_eV": 0.48, "final-state_part_in_r²SCAN_eV": -2.13}], "in_r²SCAN": {"bader_charge_without_and_with_the_hole_e": [-0.11, -1.21], "species'_gain_of_bader_electrons_with_the_hole": 0.87, "correction_for_the_hole's_images_already_included_eV": -0.02}}, {"line": "C 1s", "atom": "C7", "which_is": "C in C8H10O2Ru, bonded to 3 H and C", "atoms_like_it_with_itself": 2, "bond_lengths_ang": {"H": [1.09, 1.09, 1.1], "C": [1.5]}, "height_over_the_clean_face's_outermost_heavy_atom_ang": 4.2, "doubt": "The hole draws much of an electron from the slab, although it lies over 4 Å above the surface. That state may be weak in a spectrum, whose main line would then lie higher.", "binding_energy_eV": {"r²SCAN": 284.62, "RPBE": 284.66, "PBEsol": 284.6}, "shifts": [{"from": "free Ru(dmbd)(CO)3's C bonded to 3 H and C", "eV": {"r²SCAN": -1.41, "RPBE": -1.51, "PBEsol": -1.43}, "initial-state_part_in_r²SCAN_eV": 0.34, "final-state_part_in_r²SCAN_eV": -1.75}], "in_r²SCAN": {"bader_charge_without_and_with_the_hole_e": [0.02, -1.14], "species'_gain_of_bader_electrons_with_the_hole": 0.73, "range_of_the_like_atoms'_initial-state_shifts_from_this_one_eV": [0.0, 0.15], "correction_for_the_hole's_images_already_included_eV": -0.08}}, {"line": "O 1s", "atom": "O8", "which_is": "O in CO, bonded to C, and to 3 Ta of the surface", "atoms_like_it_with_itself": 1, "bond_lengths_ang": {"C": [1.36], "surface Ta": [2.19, 2.29, 2.29]}, "height_over_the_clean_face's_outermost_heavy_atom_ang": 1.4, "binding_energy_eV": {"r²SCAN": 532.35, "RPBE": 532.37, "PBEsol": 532.56}, "shifts": [{"from": "free Ru(dmbd)(CO)3's O bonded to C", "eV": {"r²SCAN": -1.93, "RPBE": -1.96, "PBEsol": -1.74}, "initial-state_part_in_r²SCAN_eV": 1.07, "final-state_part_in_r²SCAN_eV": -3.0}], "in_r²SCAN": {"bader_charge_without_and_with_the_hole_e": [-1.25, -0.8], "species'_gain_of_bader_electrons_with_the_hole": 0.73, "correction_for_the_hole's_images_already_included_eV": 0.0}}, {"line": "Ta 4f7/2", "atom": "Ta9", "which_is": "surface Ta bonded to 10 Ta, and to 2 C and 2 O of the species", "atoms_like_it_with_itself": 1, "bond_lengths_ang": {"Ta": "2.81 to 3.30", "species C": [2.2, 2.21], "species O": [2.3, 2.32]}, "height_over_the_clean_face's_outermost_heavy_atom_ang": 0.0, "binding_energy_eV": {"r²SCAN": 22.46, "RPBE": 22.4, "PBEsol": 22.38}, "shifts": [{"from": "the substrate's own line", "eV": {"r²SCAN": 0.9, "RPBE": 0.83, "PBEsol": 0.82}, "initial-state_part_in_r²SCAN_eV": 0.87, "final-state_part_in_r²SCAN_eV": 0.03}], "in_r²SCAN": {"bader_charge_without_and_with_the_hole_e": [0.73, 0.03], "correction_for_the_hole's_images_already_included_eV": 0.0}}, {"line": "Ta 4f7/2", "atom": "Ta10", "which_is": "surface Ta bonded to 10 Ta, and to C and O of the species", "atoms_like_it_with_itself": 4, "bond_lengths_ang": {"Ta": "2.81 to 3.34", "species C": [2.2], "species O": [2.29]}, "height_over_the_clean_face's_outermost_heavy_atom_ang": 0.0, "binding_energy_eV": {"r²SCAN": 22.24, "RPBE": 22.19, "PBEsol": 22.19}, "shifts": [{"from": "the substrate's own line", "eV": {"r²SCAN": 0.67, "RPBE": 0.62, "PBEsol": 0.62}, "initial-state_part_in_r²SCAN_eV": 0.72, "final-state_part_in_r²SCAN_eV": -0.05}], "in_r²SCAN": {"bader_charge_without_and_with_the_hole_e": [0.34, -0.36], "range_of_the_like_atoms'_initial-state_shifts_from_this_one_eV": [-0.02, 0.05], "correction_for_the_hole's_images_already_included_eV": 0.0}}, {"line": "Ta 4f7/2", "atom": "Ta11", "which_is": "surface Ta bonded to 10 Ta, and to C and Ru of the species", "atoms_like_it_with_itself": 3, "bond_lengths_ang": {"Ta": "2.77 to 3.48", "species C": [2.13], "species Ru": [2.74]}, "height_over_the_clean_face's_outermost_heavy_atom_ang": 0.0, "binding_energy_eV": {"r²SCAN": 22.03, "RPBE": 21.98, "PBEsol": 21.98}, "shifts": [{"from": "the substrate's own line", "eV": {"r²SCAN": 0.46, "RPBE": 0.42, "PBEsol": 0.41}, "initial-state_part_in_r²SCAN_eV": 0.41, "final-state_part_in_r²SCAN_eV": 0.05}], "in_r²SCAN": {"bader_charge_without_and_with_the_hole_e": [0.39, -0.38], "range_of_the_like_atoms'_initial-state_shifts_from_this_one_eV": [-0.02, 0.29], "correction_for_the_hole's_images_already_included_eV": 0.0}}, {"line": "Ta 4f7/2", "atom": "Ta12", "which_is": "surface Ta bonded to 10 Ta, and to O of the species", "atoms_like_it_with_itself": 3, "bond_lengths_ang": {"Ta": "2.73 to 3.39", "species O": [2.21]}, "height_over_the_clean_face's_outermost_heavy_atom_ang": 0.0, "binding_energy_eV": {"r²SCAN": 22.21, "RPBE": 22.16, "PBEsol": 22.16}, "shifts": [{"from": "the substrate's own line", "eV": {"r²SCAN": 0.64, "RPBE": 0.59, "PBEsol": 0.6}, "initial-state_part_in_r²SCAN_eV": 0.76, "final-state_part_in_r²SCAN_eV": -0.12}], "in_r²SCAN": {"bader_charge_without_and_with_the_hole_e": [0.17, -0.51], "range_of_the_like_atoms'_initial-state_shifts_from_this_one_eV": [-0.01, 0.05], "correction_for_the_hole's_images_already_included_eV": 0.0}}], "agreement_of_the_functionals": {"shifts_whose_sign_they_agree_on": 12, "shifts_whose_sign_they_disagree_on": 0, "their_mean_span": "0.14 eV, or 8% of the shifts' mean size"}, "clean_face's_top_atoms'_binding_energies_in_r²SCAN_eV": ["Ta bonded to 10 Ta, 0.0 Å deep: 21.91", "Ta bonded to 14 Ta, 2.2 Å deep: 21.58"], "structure": {"about": "In Å, with z along the outward normal. The atoms with lines are numbered, and the rest of the species and the slab's nearest atoms follow.", "cell_ang": [[11.41, 0.0, 0.0], [-3.803, 10.757, 0.0], [0.0, 0.0, 23.0]], "atoms": ["Ru1 0.00 0.00 0.00", "O2 -3.02 0.08 -0.66", "C3 3.65 -2.60 -0.75", "C4 -0.05 1.93 -0.74", "C5 0.41 -1.61 1.48", "C6 1.09 -0.43 1.89", "C7 2.58 -0.43 2.10", "O8 4.75 -3.38 -0.66", "Ta9 -1.53 1.06 -2.12", "Ta10 5.13 -1.60 -2.05", "Ta11 1.42 1.11 -2.06", "Ta12 -4.45 1.05 -2.05", "C 0.32 0.76 2.06", "C 0.96 2.08 2.37", "C -1.08 0.68 1.80", "H 1.02 -2.47 1.24", "H -0.57 -1.85 1.87", "H 3.03 -1.28 1.59", "H 3.06 0.48 1.75", "H 2.78 -0.53 3.17", "H 1.89 2.24 1.83", "H 1.19 2.14 3.44", "H 0.28 2.90 2.14", "H -1.63 1.61 1.75", "H -1.65 -0.18 2.12", "O -1.11 2.82 -0.67", "C -1.82 -0.63 -0.73", "Ta 2.27 -1.61 -1.84", "Ta -0.58 -1.73 -2.05", "Ta 6.13 -4.36 -2.05", "Ta 3.19 -4.32 -2.05", "Ta -2.50 3.81 -2.06", "Ta 0.44 3.71 -2.03", "Ta -3.37 -1.68 -2.03", "Ta -7.18 1.08 -2.06", "Ta 2.32 2.41 -4.34", "Ta -5.33 -0.29 -4.34", "Ta -0.54 2.42 -4.37", "Ta -2.48 -0.33 -4.36", "Ta 4.19 -2.98 -4.32", "Ta -3.43 2.40 -4.30", "Ta -5.34 3.75 -2.09", "Ta 0.38 -0.30 -4.31", "Ta 3.24 -0.29 -4.28", "Ta -6.26 2.39 -4.34", "Ta 3.28 3.74 -2.07", "Ta 7.05 -3.00 -4.33"]}, "run_times": ["the ground state of a slab in VASP, in PBEsol and then RPBE and then r²SCAN (87 atoms): 2,569 s on 16 vCPUs (AMD EPYC).", "a core hole of a slab in VASP, in PBEsol and then RPBE and then r²SCAN, 12 runs (87 atoms): 1,788 to 2,815 s each on 16 vCPUs (AMD EPYC, Intel Xeon)."]}